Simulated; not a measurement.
{"formula": "Ba2PtIn3", "space_group": "Cm", "property": "optical response and colour of a metal", "method": {"name": "r²SCAN", "program": "dft", "known_error": "In our tests on 21 metals, its reflectance near 633 nm missed the measured one by 4 percentage points in the median, but by 19 to 28 in copper, TiN and AuAl₂, and in an earlier test by 38 in VN."}, "notes": ["The spectrum is that of independent particles, without local fields or spin–orbit coupling. The free electrons' damping isn't calculated, but taken as 0.1 eV. The transitions between bands are smeared by 0.1 eV, and their lifetimes, which would smooth peaks and dips, are left out.", "A reflectance is a flat surface's at normal incidence, and the colour is that of its mirror reflection in daylight. They and ε are means over polarisations. The film is free-standing and has that mean ε, and the sunlight is AM1.5G. The sphere is far smaller than the wavelength, and a value for a range is a mean over photon energy. The dip is the lowest clear local minimum from 390 to 750 nm, and its place is only rough.", "The lowest plasmon is taken as the first energy at which ε₁ rises through zero with an ε₂ under 2, or under 5 if that zero is sharp. The strongest peak of energy loss can lie far higher. Over 8 eV ε₁ often grazes zero, so the plasmon can be many eV wide, and another zero could have counted. Its energy hasn't been tested against measurement."], "structure": {"cell": {"a": 12.272, "b": 4.788, "c": 8.143, "beta": 129.67}, "sites": [["Ba", "2a", 0, 0, 0], ["Ba", "2a", 0.1339, 0, 0.6029], ["Pt", "2a", 0.4187, 0, 0.5982], ["In", "2a", 0.3734, 0, 0.2147], ["In", "2a", 0.6967, 0, 0.9818], ["In", "2a", 0.7731, 0, 0.4144]], "relaxed_in": "r²SCAN", "starting_structure": "a calculated one from the Alexandria database"}, "values": {"unscreened_plasma_energy_of_free_electrons_eV": 2.52, "least_unscreened_plasma_energy_over_polarisations_eV": 1.62, "polarisation_of_plasmon_and_onset": "in the direction in which the crystal conducts best", "lowest_plasmon_eV": 10.17, "interband_onset_eV": null, "reflectance_percent": {"450 nm": 45, "550 nm": 49, "633 nm": 52, "650 nm": 52}, "permittivity_at_633_nm": {"ε1": -1.2, "ε2": 16}, "dip_in_reflectance": {"wavelength_nm": 460, "reflectance_percent": 45}, "interband_ε2": {"0.5 eV": 51, "0.75 eV": 53, "1 eV": 36, "1.25 eV": 29, "1.5 eV": 21, "2 eV": 16, "3 eV": 14, "5 eV": 4.8}, "plasmonic_quality_−ε1/ε2_at_633_nm": 0.07, "colour_CIELAB": {"L*": 76, "a*": 3, "b*": 4, "C*": 5}, "sunlight_absorbed_by_an_opaque_piece_percent": 44, "daylight_through_a_10_nm_film_percent": 33, "width_of_hyperbolic_range_eV": 0.0, "absorption_of_a_small_sphere_in_water_um2_per_um3": {"400 to 700 nm": 19, "700 to 1350 nm": 6.0}, "mean_interband_ε2_from_800_to_2500_nm": 39}, "ground_state": {"method": "r²SCAN", "program": "dft", "energy_above_hull_meV_per_atom": 48, "magnetic_order": "none"}, "notes_on_the_results": {"notes": ["The free electrons' plasma energy is 2.52 eV (3.0 along b, 2.7 at 54° from a and 1.6 at 14° from c). The plasmon is given for light polarised in the direction in which the crystal conducts best. That polarisation's ε₁ first rises through zero at 0.36 eV, but with an ε₂ of 36 that is too damped to count as a plasmon. The lowest zero that is sharp, or has little loss, is the plasmon at 10.17 eV.", "Up to 8 eV, the mean ε₂ of the transitions between bands has a local peak of 64 at 0.6 eV. For light polarised in the direction in which the crystal conducts best, the ε₂ of the transitions between bands is already over 1 at 0.3 eV, the lowest energy that is looked at, so no onset is given. A clear window, in which it stays under 1 just above the plasmon, is looked for only where the plasmon lies under 5 eV.", "At 633 nm, by axis, ε is −3.2 + 16i at 64° from c, −2.2 + 14i along b and 1.8 + 17i at 24° from a. Depending on the polarisation, the reflectance runs from 50 to 53%, a contrast of 3 points.", "The absorption of a small sphere of it in water has no strong, clear peak between 0.5 and 5 eV, but rises to 94 μm² per μm³ by 5 eV. The sphere's plasmon needs ε₁ near −3.5 and a small ε₂.", "From 0.71 eV to 3.10 eV, ε₁ is negative for one polarisation and positive for another, and that is the widest of several such stretches. But to count as hyperbolic it has to be larger in size than ε₂ in both, and no such range is 0.05 eV wide. Within that stretch it comes nearest at 0.95 eV, where ε is −11 + 40i nearly perpendicular to the bc plane and 7.8 + 28i at 4° from c."]}, "run_times": {"this_property": ["r²SCAN single point with independent-particle optics (6 atoms, 360 k-points, 104 bands, k·p interpolation between the k-points): 2.7 min on 4 vCPUs (AMD EPYC)."]}}